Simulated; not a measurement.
{"formula": "TiSn4O10", "space_group": "P-1", "property": "spin–orbit splittings at the band edges", "method": {"name": "r²SCAN with spin–orbit coupling", "program": "dft", "known_error": "In our tests on 11 semiconductors with no atom heavier than tellurium, r²SCAN's split-off energies were typically 5% under the measured ones (in Carrier and Wei, arXiv:cond-mat/0403409), while its gaps are usually too narrow, and its spin splittings have had only one test against measurement (Sakano et al., arXiv:1205.3005)."}, "notes": ["The bands, and so the gap, were made self-consistent with spin–orbit coupling, with no atom moved.", "The crystal has an inversion, which with time reversal keeps every level twofold, so no band's spins are split.", "Coordinates of k are in the reciprocal axes of the conventional cell.", "The remaining notes are on the crystal's structure and ground state.", "The gap in r²SCAN is typically 20 to 30% too narrow, by our tests."], "structure": {"cell": {"a": 4.732, "b": 5.679, "c": 13.373, "alpha": 78.88, "beta": 89.95, "gamma": 89.94}, "sites": [["Ti", "2i", 0, 0.3982, 0.8014], ["Sn", "1a", 0, 0, 0], ["Sn", "1e", 0.5, 0.5, 0], ["Sn", "2i", 0, 0.7963, 0.6016], ["Sn", "2i", 0.4977, 0.3003, 0.6025], ["Sn", "2i", 0.4998, 0.1015, 0.1995], ["O", "2i", 0.1895, 0.3236, 0.9343], ["O", "2i", 0.1914, 0.5253, 0.3325], ["O", "2i", 0.1911, 0.7026, 0.7435], ["O", "2i", 0.1907, 0.9063, 0.142], ["O", "2i", 0.1909, 0.1184, 0.5399], ["O", "2i", 0.2937, 0.2161, 0.7413], ["O", "2i", 0.2939, 0.4177, 0.1385], ["O", "2i", 0.3067, 0.6175, 0.5387], ["O", "2i", 0.3121, 0.0229, 0.3395], ["O", "2i", 0.3115, 0.8219, 0.9409]], "relaxed_in": "r²SCAN", "starting_structure": "a calculated one from the Materials Project"}, "values": {"r²SCAN_gap_without_the_coupling_eV": 2.61, "r²SCAN_gap_with_the_coupling_eV": 2.61, "valence_top_at": "Γ", "conduction_bottom_at": "zone-boundary point k = (0.5, 0.5, 0)", "valence_spin_splitting_meV": 0, "valence_spin_splitting_coefficient_α_eV_Å": 0, "conduction_spin_splitting_meV": 0, "conduction_spin_splitting_coefficient_α_eV_Å": 0}, "ground_state": {"method": "r²SCAN", "program": "dft", "energy_above_hull_meV_per_atom": 21, "magnetic_order": "none"}, "notes_on_the_results": {"notes": ["Without the coupling, neither edge is a threefold level that lies clear of the other bands, so no split-off energy is given."]}, "run_times": {"this_property": ["r²SCAN+SOC single point with band energies (30 atoms, 32 k-points, with a search for the band edges over many further k-points): 29 s on 16 vCPUs (AMD EPYC)."]}}